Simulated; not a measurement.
{"formula": "ScOsGe", "space_group": "P-62m", "property": "relaxed structure and formation energy", "method": {"name": "r²SCAN", "program": "our DFT code", "known_error": "On alloys and other crystals with few anions or none in our tests, it missed measured formation enthalpies by 0.05 eV per atom and volumes by 1.5% on average."}, "notes": ["A learned potential took the relaxation's first steps, and DFT finished it. No distortion of lower symmetry was looked for, except any that an order of spins or orbitals brings, so the crystal may be unstable against one.", "The values with spin–orbit coupling rest on a further run, with no atom moved. All the others leave it out. In our tests on six compounds, our DFT code and VASP differed by 0.01 eV per atom on average in the coupling's effect on the formation energy.", "The hull is built from a list of measured and predicted phases of these elements, in the same method. Most of those were relaxed by a learned potential and then loosely by DFT, which in a few left the potential's cell as it was.", "In our tests the cohesive energies of 22 transition metals missed by 0.4 eV per atom on average, and a compound carries its elements' errors in proportion.", "The states at the Fermi level are averaged over about 0.1 eV.", "A label such as Ge1 counts that element's sites, in the structure's order.", "The formation energy is relative to hcp Sc (ferromagnetic in r²SCAN, unlike the real metal; the moments lower it by about 40 meV per atom), hcp Os and diamond Ge.", "Our list of phases has no other structure of this formula, so none was compared."], "structure": {"cell": {"a": 6.974, "c": 3.429}, "sites": [["Sc", "3f", 0.4014, 0, 0], ["Os", "3g", 0.7444, 0, 0.5], ["Ge", "1a", 0, 0, 0], ["Ge", "2d", "1/3", "2/3", 0.5]], "relaxed_in": "r²SCAN", "before_relaxation": {"source": "a calculated one from the Materials Project", "space_group": "P-62m", "cell": {"a": 6.986, "c": 3.427}, "sites": [["Sc", "3f", 0.4016, 0, 0], ["Os", "3g", 0.744, 0, 0.5], ["Ge", "1a", 0, 0, 0], ["Ge", "2d", "1/3", "2/3", 0.5]]}}, "values": {"formation_energy_eV_per_atom": -0.695, "energy_above_hull_meV_per_atom": 0, "cohesive_energy_eV_per_atom": 6.04, "band_gap_eV": 0.0, "states_at_fermi_level_per_eV_per_atom": 0.23, "unenhanced_sommerfeld_coefficient_mJ_per_K2_per_mol_of_atoms": 0.54, "density_g_per_cm3": 10.62, "volume_Å3_per_atom": 16.05, "magnetic_order": "none", "formation_energy_with_spin_orbit_eV_per_atom": -0.683, "band_gap_with_spin_orbit_eV": 0.0, "states_at_fermi_level_with_spin_orbit_per_eV_per_atom": 0.19, "dimensions_of_bonding": 3, "is_polar": false, "nearest_neighbours_Å": {"Os–Ge": 2.47, "Sc–Ge": 2.73}, "neighbours": {"Sc": "5 Ge (4 at 2.73 and 1 at 2.80 Å), 6 Os (2 at 2.94 and 4 at 2.99 Å) and 2 Sc at 3.43 Å", "Os": "4 Ge (2 at 2.47 and 2 at 2.64 Å), 6 Sc (2 at 2.94 and 4 at 2.99 Å) and 2 Os at 3.09 Å", "Ge1": "6 Os at 2.47 Å and 3 Sc at 2.80 Å", "Ge2": "3 Os at 2.64 Å and 6 Sc at 2.73 Å"}, "shortest_distances_of_other_pairs_Å": {"Ge–Ge": 3.43}, "lowest_mixture_of_other_formulas": [{"formula": "Sc2OsGe2", "space_group": "P4/mnc", "share_of_atoms": 0.833, "formation_energy_eV_per_atom": -0.763, "structure_is_from": "Alexandria"}, {"formula": "Os", "share_of_atoms": 0.167}], "energy_above_that_mixture_meV_per_atom": -60}, "notes_on_the_results": {"notes": ["The relaxed crystal is itself among the listed phases, one from the Materials Project, and the Materials Project or the COD lists a sample in its space group.", "No lower state came from starting with parallel spins."]}, "run_times": {"relaxation_and_ground_state": ["Our DFT code, r²SCAN single point, 5 runs (9 atoms): from 7 s (250 k-points, light settings) to 44 s (250 k-points, spin-polarised, light settings) on 4 vCPUs (AMD EPYC), summing to 1.7 min.", "Our DFT code, r²SCAN relaxation (9 atoms, 297 k-points, 5 steps): 45 s on 4 vCPUs (AMD EPYC).", "Our DFT code, r²SCAN single point with band energies (9 atoms, 432 k-points, bands at 158 k-points): 15 s on 16 vCPUs (AMD EPYC).", "Our DFT code, r²SCAN single point with density of states (9 atoms, 225 k-points, 1,800-point k-mesh for the density of states): 42 s on 4 vCPUs (Intel Xeon).", "Our DFT code, r²SCAN+SOC single point with density of states (9 atoms, 225 k-points, 1,800-point k-mesh for the density of states): 43 s on 16 vCPUs (AMD EPYC).", "Together these used 28 vCPU-minutes."]}}